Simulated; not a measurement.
{"series": "Responses to fields and strains: Fluorite oxides with 2 Y on cation sites, 1 anion vacancy and 1 uncompensated anion vacancy, in a cell of 32 formula units, stress-free", "what_changes": "the host", "about": "These values are gathered from the members' own records, and the series may have further members that aren't given here. A pair of members is compared in the methods that have both. The methods disagree on it if two put it in opposite orders, each by more than any stated margin, and it's otherwise too close to tell if one is within that margin. Signs are counted likewise. A percentage is null where the mean size is within the margin. Agreement between methods doesn't show that they're right.", "quantities": [{"quantity": "the polar phase's mean static permittivity", "methods_and_checks": ["DFT, for one domain at 0 K, from structures that the learned potential PET-MAD proposed. Each functional has its own relaxations. Against measurements, the static permittivity of stress-free cells in r²SCAN+rVV10 had errors of −31 to +145% (8 values) in HfO2 and its alloys and −11 to +27% (6 values) in ZrO2 and its alloys."], "members": [{"member": "Hf0.5Zr0.5O2", "r²SCAN+rVV10": 23.2, "r²SCAN": 23.9, "PBEsol": 24.5, "LDA": 23.3, "HSE06": 22.9}, {"member": "HfO2", "r²SCAN+rVV10": 21.1, "r²SCAN": 21.8, "PBEsol": 22.5, "LDA": 21.4, "HSE06": 21.0}, {"member": "ZrO2", "r²SCAN+rVV10": 26.0, "r²SCAN": 26.6, "PBEsol": 27.4, "LDA": 26.1, "HSE06": 25.5}], "agreement": {"margin": 0.3, "all methods": {"on_each_member's_sign": {"agree": 3, "disagree": 0}, "on_each_pair's_order": {"agree": 3, "disagree": 0}}, "r²SCAN against r²SCAN+rVV10": {"on_each_member's_sign": {"agree": 3, "disagree": 0}, "on_each_pair's_order": {"agree": 3, "disagree": 0}, "mean_difference": 0.667, "mean_absolute_difference_as_percent_of_the_mean_size": 2.8, "mean_absolute_difference_in_changes_between_members_as_percent_of_their_mean_size": 2.0}, "PBEsol against r²SCAN+rVV10": {"on_each_member's_sign": {"agree": 3, "disagree": 0}, "on_each_pair's_order": {"agree": 3, "disagree": 0}, "mean_difference": 1.37, "mean_absolute_difference_as_percent_of_the_mean_size": 5.8, "mean_absolute_difference_in_changes_between_members_as_percent_of_their_mean_size": 2.0}, "LDA against r²SCAN+rVV10": {"on_each_member's_sign": {"agree": 3, "disagree": 0}, "on_each_pair's_order": {"agree": 3, "disagree": 0}, "mean_difference": 0.167, "mean_absolute_difference_as_percent_of_the_mean_size": 0.7, "mean_absolute_difference_in_changes_between_members_as_percent_of_their_mean_size": 4.1}, "HSE06 against r²SCAN+rVV10": {"on_each_member's_sign": {"agree": 3, "disagree": 0}, "on_each_pair's_order": {"agree": 3, "disagree": 0}, "mean_difference": -0.3, "mean_absolute_difference_as_percent_of_the_mean_size": 1.3, "mean_absolute_difference_in_changes_between_members_as_percent_of_their_mean_size": 8.2}}}, {"quantity": "the polar phase's e33, in C/m²", "methods_and_checks": ["DFT, for one domain at 0 K, from structures that the learned potential PET-MAD proposed. Each functional has its own relaxations. Signs are for an axis along the polarisation, as counted from the fluorite structure. This quantity wasn't checked against measurements in HfO2 or ZrO2."], "members": [{"member": "Hf0.5Zr0.5O2", "r²SCAN+rVV10": -1.58, "r²SCAN": -1.39, "PBEsol": -1.49, "LDA": -1.72, "HSE06": -1.29}, {"member": "HfO2", "r²SCAN+rVV10": -1.42, "r²SCAN": -1.27, "PBEsol": -1.34, "LDA": -1.5, "HSE06": -1.24}, {"member": "ZrO2", "r²SCAN+rVV10": -1.61, "r²SCAN": -1.37, "PBEsol": -1.49, "LDA": -1.71, "HSE06": -1.22}], "agreement": {"margin": 0.015, "all methods": {"on_each_member's_sign": {"agree": 3, "disagree": 0}, "on_each_pair's_order": {"agree": 1, "disagree": 2}}, "r²SCAN against r²SCAN+rVV10": {"on_each_member's_sign": {"agree": 3, "disagree": 0}, "on_each_pair's_order": {"agree": 2, "disagree": 1}, "mean_difference": 0.193, "mean_absolute_difference_as_percent_of_the_mean_size": 12.6, "mean_absolute_difference_in_changes_between_members_as_percent_of_their_mean_size": 47.4}, "PBEsol against r²SCAN+rVV10": {"on_each_member's_sign": {"agree": 3, "disagree": 0}, "on_each_pair's_order": {"agree": 2, "disagree": 0, "too_close_to_tell": 1}, "mean_difference": 0.0967, "mean_absolute_difference_as_percent_of_the_mean_size": 6.3, "mean_absolute_difference_in_changes_between_members_as_percent_of_their_mean_size": 21.1}, "LDA against r²SCAN+rVV10": {"on_each_member's_sign": {"agree": 3, "disagree": 0}, "on_each_pair's_order": {"agree": 2, "disagree": 0, "too_close_to_tell": 1}, "mean_difference": -0.107, "mean_absolute_difference_as_percent_of_the_mean_size": 6.9, "mean_absolute_difference_in_changes_between_members_as_percent_of_their_mean_size": 31.6}, "HSE06 against r²SCAN+rVV10": {"on_each_member's_sign": {"agree": 3, "disagree": 0}, "on_each_pair's_order": {"agree": 1, "disagree": 2}, "mean_difference": 0.287, "mean_absolute_difference_as_percent_of_the_mean_size": 18.7, "mean_absolute_difference_in_changes_between_members_as_percent_of_their_mean_size": 110.5}}}, {"quantity": "the polar phase's d33 with its plane clamped, in pm/V", "methods_and_checks": ["DFT, for one domain at 0 K, from structures that the learned potential PET-MAD proposed. Each functional has its own relaxations. Signs are for an axis along the polarisation, as counted from the fluorite structure. This quantity wasn't checked against measurements in HfO2 or ZrO2."], "members": [{"member": "Hf0.5Zr0.5O2", "r²SCAN+rVV10": -4.32, "r²SCAN": -3.76, "PBEsol": -4.24, "LDA": -4.75, "HSE06": -3.39}, {"member": "HfO2", "r²SCAN+rVV10": -3.74, "r²SCAN": -3.33, "PBEsol": -3.69, "LDA": -3.99, "HSE06": -3.16}, {"member": "ZrO2", "r²SCAN+rVV10": -4.47, "r²SCAN": -3.75, "PBEsol": -4.23, "LDA": -4.7, "HSE06": -3.17}], "agreement": {"margin": 0.05, "all methods": {"on_each_member's_sign": {"agree": 3, "disagree": 0}, "on_each_pair's_order": {"agree": 1, "disagree": 1, "too_close_to_tell": 1}}, "r²SCAN against r²SCAN+rVV10": {"on_each_member's_sign": {"agree": 3, "disagree": 0}, "on_each_pair's_order": {"agree": 2, "disagree": 0, "too_close_to_tell": 1}, "mean_difference": 0.563, "mean_absolute_difference_as_percent_of_the_mean_size": 13.5, "mean_absolute_difference_in_changes_between_members_as_percent_of_their_mean_size": 42.5}, "PBEsol against r²SCAN+rVV10": {"on_each_member's_sign": {"agree": 3, "disagree": 0}, "on_each_pair's_order": {"agree": 2, "disagree": 0, "too_close_to_tell": 1}, "mean_difference": 0.123, "mean_absolute_difference_as_percent_of_the_mean_size": 3.0, "mean_absolute_difference_in_changes_between_members_as_percent_of_their_mean_size": 26.0}, "LDA against r²SCAN+rVV10": {"on_each_member's_sign": {"agree": 3, "disagree": 0}, "on_each_pair's_order": {"agree": 2, "disagree": 0, "too_close_to_tell": 1}, "mean_difference": -0.303, "mean_absolute_difference_as_percent_of_the_mean_size": 7.3, "mean_absolute_difference_in_changes_between_members_as_percent_of_their_mean_size": 27.4}, "HSE06 against r²SCAN+rVV10": {"on_each_member's_sign": {"agree": 3, "disagree": 0}, "on_each_pair's_order": {"agree": 1, "disagree": 1, "too_close_to_tell": 1}, "mean_difference": 0.937, "mean_absolute_difference_as_percent_of_the_mean_size": 22.4, "mean_absolute_difference_in_changes_between_members_as_percent_of_their_mean_size": 98.6}}}, {"quantity": "the tetragonal phase's mean static permittivity", "methods_and_checks": ["DFT, for one domain at 0 K, from structures that the learned potential PET-MAD proposed. Each functional has its own relaxations. Against measurements, the static permittivity of stress-free cells in r²SCAN+rVV10 had errors of −31 to +145% (8 values) in HfO2 and its alloys and −11 to +27% (6 values) in ZrO2 and its alloys."], "members": [{"member": "Hf0.5Zr0.5O2", "note": "In r²SCAN the tetragonal cell has distorted with the cell's own period, and only 27% of the Hf and Zr that could have eight bonds keep them. That can halve its permittivity. The other methods are in a less distorted form.", "r²SCAN+rVV10": 46.9, "r²SCAN": 31.2, "PBEsol": 51.2, "LDA": 39.7, "HSE06": 46.6}, {"member": "HfO2", "note": "In r²SCAN+rVV10, r²SCAN, PBEsol and HSE06 the tetragonal cell has distorted with the cell's own period, and only 36 to 44% of the Hf and Zr that could have eight bonds keep them. That can halve its permittivity. The other methods are in a less distorted form. The tetragonal phase's atoms moved further after its cell was relaxed, which leaves a stress of 1.4 GPa in r²SCAN+rVV10, 0.5 GPa in PBEsol and 0.3 GPa in LDA.", "r²SCAN+rVV10": 32.9, "r²SCAN": 30.6, "PBEsol": 34.3, "LDA": 42.3, "HSE06": 31.5}, {"member": "ZrO2", "r²SCAN+rVV10": 38.9, "r²SCAN": 43.0, "PBEsol": 41.5, "LDA": 35.2, "HSE06": 40.7}], "agreement": {"margin": 0.4, "all methods": {"on_each_member's_sign": {"agree": 3, "disagree": 0}, "on_each_pair's_order": {"agree": 0, "disagree": 3}}, "r²SCAN against r²SCAN+rVV10": {"on_each_member's_sign": {"agree": 3, "disagree": 0}, "on_each_pair's_order": {"agree": 2, "disagree": 1}, "mean_difference": -4.63, "mean_absolute_difference_as_percent_of_the_mean_size": 18.6, "mean_absolute_difference_in_changes_between_members_as_percent_of_their_mean_size": 141.4}, "PBEsol against r²SCAN+rVV10": {"on_each_member's_sign": {"agree": 3, "disagree": 0}, "on_each_pair's_order": {"agree": 3, "disagree": 0}, "mean_difference": 2.77, "mean_absolute_difference_as_percent_of_the_mean_size": 7.0, "mean_absolute_difference_in_changes_between_members_as_percent_of_their_mean_size": 20.7}, "LDA against r²SCAN+rVV10": {"on_each_member's_sign": {"agree": 3, "disagree": 0}, "on_each_pair's_order": {"agree": 1, "disagree": 2}, "mean_difference": -0.5, "mean_absolute_difference_as_percent_of_the_mean_size": 17.1, "mean_absolute_difference_in_changes_between_members_as_percent_of_their_mean_size": 118.6}, "HSE06 against r²SCAN+rVV10": {"on_each_member's_sign": {"agree": 3, "disagree": 0}, "on_each_pair's_order": {"agree": 3, "disagree": 0}, "mean_difference": 0.0333, "mean_absolute_difference_as_percent_of_the_mean_size": 2.9, "mean_absolute_difference_in_changes_between_members_as_percent_of_their_mean_size": 22.9}}}, {"quantity": "the monoclinic phase's mean static permittivity", "methods_and_checks": ["DFT, for one domain at 0 K, from structures that the learned potential PET-MAD proposed. Each functional has its own relaxations. Against measurements, the static permittivity of stress-free cells in r²SCAN+rVV10 had errors of −31 to +145% (8 values) in HfO2 and its alloys and −11 to +27% (6 values) in ZrO2 and its alloys."], "members": [{"member": "Hf0.5Zr0.5O2", "note": "No value in r²SCAN+rVV10. A search found an electronic state 0.07 eV a cell below the one in which it was relaxed, so no response was calculated. Its own record lists a doubt. ", "PBEsol": 20.2, "LDA": 19.2, "HSE06": 18.6}, {"member": "HfO2", "r²SCAN+rVV10": 17.4, "r²SCAN": 17.7, "PBEsol": 18.4, "LDA": 17.7, "HSE06": 17.0}, {"member": "ZrO2", "r²SCAN+rVV10": 19.4, "r²SCAN": 19.8, "PBEsol": 20.3, "LDA": 19.3, "HSE06": 19.0}]}]}